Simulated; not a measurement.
{"formula": "Ca3PdAu8", "space_group": "R3m", "property": "Mössbauer parameters", "of": {"nucleus": "197Au"}, "method": {"name": "r²SCAN", "program": "dft", "known_error": "Those of linear gold(I) were 11 to 38% too small, and those of square-planar gold(III) up to 1.9 mm/s off, most of all where the measured one is near zero."}, "notes": ["Spin–orbit coupling is left out, which can move the gradients at and beside Au. In our tests it moved some heavy elements' by next to nothing, and Bi's in Bi₂Se₃ by over half."], "values": {"sites": {"Au1": {"isomer_shift_mm_per_s": null, "quadrupole_splitting_mm_per_s": -2.35, "Vzz_1e21_V_per_m2": -22.2, "asymmetry": 0, "Vzz_axis": "along c"}, "Au2": {"isomer_shift_mm_per_s": null, "quadrupole_splitting_mm_per_s": -2.83, "Vzz_1e21_V_per_m2": -26.7, "asymmetry": 0, "Vzz_axis": "along c"}, "Au3": {"isomer_shift_mm_per_s": null, "quadrupole_splitting_mm_per_s": -2.62, "Vzz_1e21_V_per_m2": -23.7, "asymmetry": 0.51, "Vzz_axis": "at 34° to its shortest bond (to Au)"}, "Au4": {"isomer_shift_mm_per_s": null, "quadrupole_splitting_mm_per_s": -2.68, "Vzz_1e21_V_per_m2": -25.3, "asymmetry": 0.05, "Vzz_axis": "at 34° to its shortest bond (to Au)"}}}, "structure": {"cell": {"a": 5.551, "c": 27.39}, "sites": [["Ca", "3a", 0, 0, 0], ["Ca", "3a", 0, 0, 0.1306], ["Ca", "3a", 0, 0, 0.5224], ["Pd", "3a", 0, 0, 0.6412], ["Au", "3a", 0, 0, 0.32], ["Au", "3a", 0, 0, 0.82], ["Au", "9b", 0.1665, 0.8335, 0.4033], ["Au", "9b", 0.1679, 0.8321, 0.9037]], "relaxed_in": "r²SCAN", "starting_structure": "a calculated one from the Alexandria database"}, "ground_state": {"method": "r²SCAN", "program": "dft", "energy_above_hull_meV_per_atom": 68, "magnetic_order": "none"}, "notes_on_the_results": {"notes": ["The parameters are for atoms at rest. Velocities are for the γ ray of 77.3 keV. The splitting has the sign of eQVzz, for the ground level's tabulated quadrupole moment Q of +547 mb (Stone, IAEA, INDC(NDS)-0833, 2021). A site's number counts its element's sites in the structure's order.", "At Au1 the isomer shift comes out as +1.66 mm/s.", "At Au2 the isomer shift comes out as +2.40 mm/s.", "At Au3 the isomer shift comes out as +2.11 mm/s.", "At Au4 the isomer shift comes out as +2.44 mm/s.", "By Löwdin's projections in the DFT code, Au2's d orbitals hold 9.70 electrons, and dxy + dx²−y² − (dxz + dyz)/2 − dz² is +0.03, with z along the axis of Vzz; Au3's d orbitals hold 9.70 electrons, and dxy + dx²−y² − (dxz + dyz)/2 − dz² is +0.03, with z along the axis of Vzz; Au4's d orbitals hold 9.69 electrons, and dxy + dx²−y² − (dxz + dyz)/2 − dz² is +0.03, with z along the axis of Vzz. These counts move charge from anions to cations, so they compare only between sites with like neighbours, and to about 0.03 electron. A positive imbalance makes Vzz more positive, but uneven p orbitals, which aren't counted, often outweigh it.", "The isomer shift is against a source in Pt, from the density at the nucleus by a straight line that is fitted to the measured shifts of 12 sites. It misses those by nearly a fifth of their range, so the shift isn't given as a value."]}, "run_times": {"this_property": ["r²SCAN single point with electric field gradients (12 atoms, 864 k-points): 4.4 min on 4 vCPUs (Intel Xeon).", "r²SCAN single point with electric field gradients on a coarser k-mesh as a check (12 atoms, 392 k-points): 67 s on 4 vCPUs (Intel Xeon).", "r²SCAN single point (12 atoms, 392 k-points): 90 s on 4 vCPUs (Intel Xeon).", "Together these used 28 vCPU-minutes."]}}